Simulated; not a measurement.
{"formula": "KFe3(SeO4)2(OH)6", "space_group": "R-3m", "property": "surface energy and band edges", "of": {"face": "(1 0 -1 4)", "terminations": ["H, with 3 O at 0.86 Å, 2 H at 0.96 Å, half a plane of O at 1.11 Å, 2 Fe at 1.54 Å, half a plane of O at 2.04 Å and O3H2 at 2.19 Å beneath it as cut", "half a plane of O, with half a plane of O at 0.93 Å, Se at 1.35 Å and KFeO4 at 2.24 Å beneath it as cut"]}, "method": {"name": "r²SCAN+U (U = 2.5 eV on Fe) on a slab", "program": "dft"}, "notes": ["The cut isn't flat, but goes round some atoms.", "The cut breaks 6.5 K–O (2.89 to 2.93 Å) and 5.2 Fe–O (1.99 to 2.07 Å) bonds per nm², besides 6.5 H···O (1.94 Å) hydrogen bonds, for the two new faces together.", "The slab's two sides differ, so its energy and stress are their means, and any pair of numbers is in the order of the terminations.", "With a U, the d or f electrons at a face may have several states, and no other was sought.", "The slab is bare and stoichiometric. A learned potential (PET-OMat) chose its cut and starting positions, from which r²SCAN+U relaxed it, with its middle held.", "The remaining notes are on the crystal's structure and ground state.", "In our tests on oxides, the gap in r²SCAN with a U missed measured ones by 0.5 eV on average, and was about as often too wide as too narrow.", "r²SCAN+U can choose the wrong magnetic order, or give one to a crystal that really has none."], "caution": "Some of these results are doubtful; see the notes after them.", "structure": {"cell": {"a": 7.427, "c": 17.516}, "sites": [["K", "3a", 0, 0, 0], ["Fe", "9d", 0.5, 0, 0.5], ["H", "18h", 0.1383, 0.8617, 0.55], ["Se", "6c", 0, 0, 0.312], ["O", "6c", 0, 0, 0.4052], ["O", "18h", 0.121, 0.879, 0.7199], ["O", "18h", 0.1258, 0.8742, 0.1393]], "relaxed_in": "r²SCAN+U (U = 2.5 eV on Fe)", "starting_structure": "a measured one from the Crystallography Open Database", "slab": {"atoms": 130, "thickness_A": 18.1, "surface_cell": {"a": 7.43, "b": 10.36, "gamma": 90.0}}}, "values": {"mean_surface_energy_J_per_m2": null, "ionisation_energy_eV": null, "electron_affinity_eV": null}, "ground_state": {"method": "r²SCAN+U", "program": "dft", "energy_above_hull_meV_per_atom": 0, "magnetic_order": "ferrimagnetic", "kind_of_order_is_decided_in_this_method": false}, "notes_on_the_results": {"notes": ["Those differ slightly, which adds to the error of any difference between the runs, and can by itself fail a check.", "More than 3.5 Å below the face, neighbouring atoms move 0.6 Å against each other as the slab relaxes, so it may no longer be a piece of this crystal. So its figures are unreliable, and none is given as a value.", "The remaining notes are on the crystal's structure and ground state.", "The magnetic order is undecided, since the lowest states are too close to rank with confidence.", "The gap depends on the order: in r²SCAN+U and on the same k-points, another state, with opposed spins and no net moment, has a gap that is 0.34 eV wider.", "A non-collinear magnetic order, of which none was calculated, is likely to be lower.", "In its magnetic order, a distortion shifts atoms by up to 0.01 Å, which is averaged out in the structure that is given."], "on_the_method": {"known_error": "None applies, since it gives no value."}}, "run_times": {"this_property": ["The learned potential PET-OMat, first guess at the structure, which DFT may not use (26 atoms): 10 s on 4 vCPUs (AMD EPYC).", "The learned potential PET-OMat, screening and relaxations of candidate slabs, 6 runs: from 8 s (at most 96 atoms) to 11 min (at most 200 atoms, 7 faces) on 16 vCPUs (AMD EPYC), summing to 27 min.", "r²SCAN+U single point (78 atoms, 9 k-points, spin-polarised, cell with vacuum): 23 min on 16 vCPUs (AMD EPYC).", "r²SCAN+U single point, 15 runs (spin-polarised): from 9 s (26 atoms, 45 k-points) to 7.5 min (156 atoms, 6 k-points, cell with vacuum) on 16 vCPUs (AMD EPYC), summing to 27 min.", "r²SCAN+U single point (156 atoms, 40 k-points, spin-polarised, cell with vacuum): 17 min on 32 vCPUs (AMD EPYC).", "r²SCAN+U relaxation in a fixed cell, 4 runs (spin-polarised, cell with vacuum): from 76 s (52 atoms, 9 k-points, 7 steps) to 6.6 min (130 atoms, 6 k-points, 6 steps) on 16 vCPUs (AMD EPYC), summing to 12 min.", "r²SCAN+U single point with band energies, 2 runs (spin-polarised, cell with vacuum): 2.2 min (78 atoms, 9 k-points, bands at 20 k-points) and 4.2 min (130 atoms, 6 k-points, bands at 14 k-points) on 16 vCPUs (AMD EPYC).", "r²SCAN+U single point with band energies (26 atoms, 3×3×3 k-mesh, bands at 1 k-point, spin-polarised): 13 s on 4 vCPUs (AMD EPYC).", "HSE06 single point with band energies (26 atoms, 3×3×3 k-mesh, bands at 5 k-points, spin-polarised): 61 s on 16 vCPUs (AMD EPYC).", "HSE06 single point (52 atoms, 4 k-points, spin-polarised, cell with vacuum): 2.1 min on 16 vCPUs (AMD EPYC).", "Together these used 35 vCPU-hours.", "These runs were for 4 cuts of its faces together."]}}